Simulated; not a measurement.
{"formula": "Gd3Zn11", "space_group": "Immm", "property": "relaxed structure and formation energy", "method": {"name": "r²SCAN", "program": "dft", "known_error": "On alloys and other crystals with few anions or none in our tests, it missed measured formation enthalpies by 0.05 eV per atom and volumes by 1.5% on average. Its competing phases and elements may have used one too. Put on one zero, their energies agreed within 0.13 meV per atom in nine of ten, but about one magnetic run in fifty ended in another state."}, "notes": ["A learned potential took the relaxation's first steps, and DFT finished it. No distortion of lower symmetry was looked for, except any that an order of spins or orbitals brings, so the crystal may be unstable against one.", "The hull is built from a list of measured and predicted phases of these elements, in the same method. Most of those were relaxed by a learned potential and then loosely by DFT, which in a few left the potential's cell as it was.", "The states at the Fermi level are averaged over about 0.1 eV.", "A label such as Gd1 counts that element's sites, in the structure's order.", "The formation energy is relative to ferromagnetic hcp Gd and hcp Zn.", "Our list of phases has no other structure of this formula, so none was compared.", "r²SCAN can choose the wrong magnetic order in a metal."], "structure": {"cell": {"a": 4.35, "b": 8.845, "c": 12.878}, "sites": [["Gd", "2a", 0, 0, 0], ["Gd", "4i", 0, 0, 0.2945], ["Zn", "2d", 0.5, 0, 0.5], ["Zn", "4h", 0, 0.1843, 0.5], ["Zn", "8l", 0, 0.2829, 0.1376], ["Zn", "8l", 0, 0.359, 0.3416]], "relaxed_in": "r²SCAN", "before_relaxation": {"source": "a measured one from the Crystallography Open Database", "space_group": "Immm", "cell": {"a": 4.423, "b": 8.842, "c": 13.063}, "sites": [["Gd", "2a", 0, 0, 0], ["Gd", "4i", 0, 0, 0.295], ["Zn", "2d", 0.5, 0, 0.5], ["Zn", "4h", 0, 0.187, 0.5], ["Zn", "8l", 0, 0.287, 0.133], ["Zn", "8l", 0, 0.354, 0.34]]}}, "values": {"formation_energy_eV_per_atom": -0.355, "energy_above_hull_meV_per_atom": 0, "cohesive_energy_eV_per_atom": 2.37, "band_gap_eV": 0.0, "states_at_fermi_level_per_eV_per_atom": 0.44, "unenhanced_sommerfeld_coefficient_mJ_per_K2_per_mol_of_atoms": 1.03, "density_g_per_cm3": 7.98, "volume_Å3_per_atom": 17.7, "magnetic_order": "ferromagnetic", "kind_of_order_is_decided_in_this_method": true, "net_moment_μB_per_formula_unit": 22.69, "dimensions_of_bonding": 3, "is_polar": false, "nearest_neighbours_Å": {"Zn–Zn": 2.49, "Gd–Zn": 3.03}, "neighbours": {"Gd1": "16 Zn (4 at 3.07, 8 at 3.23 and 4 at 3.54 Å) and 2 Gd at 3.79 Å", "Gd2": "16 Zn at 3.03 to 3.43 Å and 1 Gd at 3.79 Å", "Zn1": "8 Zn (4 at 2.61 and 4 at 2.72 Å) and 4 Gd at 3.43 Å", "Zn2": "9 Zn (8 at 2.56 to 2.82 and 1 at 3.26 Å) and 4 Gd (2 at 3.11 and 2 at 3.54 Å)", "Zn3": "6 Zn at 2.53 to 2.82 Å and 4 Gd (2 at 3.03, 1 at 3.07 and 1 at 3.22 Å)", "Zn4": "5 Zn at 2.49 to 2.71 Å and 5 Gd (2 at 3.06 and 3 at 3.23 Å)"}, "lowest_mixture_of_other_formulas": [{"formula": "GdZn3", "space_group": "Cmcm", "share_of_atoms": 0.571, "formation_energy_eV_per_atom": -0.371, "structure_is_by_analogy": true}, {"formula": "GdZn5", "space_group": "P6/mmm", "share_of_atoms": 0.429, "formation_energy_eV_per_atom": -0.329}], "energy_above_that_mixture_meV_per_atom": -2}, "measured": ["Measured at an unlisted temperature: a = 4.423 Å, b = 8.842 Å and c = 13.063 Å (Bruzzone et al., Journal of the Less-Common Metals 22, 253, 1970; COD 1523312). The relaxed volume is 3.0% smaller. In the measured cell, the relaxed fractional coordinates put every atom within 0.07 Å of its measured place.", "Measured: volume 18.25 Å³/atom (diffraction)."], "notes_on_the_results": {"notes": ["The relaxed crystal is itself among the listed phases, and the Materials Project or the COD lists a sample in its space group."]}, "run_times": {"relaxation_and_ground_state": ["r²SCAN single point, 3 runs (14 atoms, spin-polarised): from 22 s (45 k-points) to 29 s (135 k-points, light settings) on 4 vCPUs (AMD EPYC), summing to 76 s.", "r²SCAN single point, 16 runs (spin-polarised): from 10 s (14 atoms, 144 k-points, light settings) to 2.2 min (56 atoms, 144 k-points) on 16 vCPUs (AMD EPYC), summing to 8.3 min.", "r²SCAN relaxation, 3 runs (spin-polarised): from 32 s (14 atoms, 144 k-points, 7 steps) to 4.0 min (56 atoms, 144 k-points, 5 steps) on 16 vCPUs (AMD EPYC), summing to 6.4 min.", "r²SCAN single point with band energies (14 atoms, 576 k-points, bands at 161 k-points, spin-polarised): 62 s on 16 vCPUs (AMD EPYC).", "Together these used 4.3 vCPU-hours."]}}